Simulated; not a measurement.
{"series": "F atoms in place of O in amorphous In–Zn oxide (In:Zn = 5:1)", "what_changes": "the site, named by the metals about the O that was taken out", "about": "These values are gathered from the members' own records, and the series may have further members that aren't given here. A pair of members is compared in the methods that have both. The methods disagree on it if two put it in opposite orders, each by more than any stated margin, and it's otherwise too close to tell if one is within that margin. Signs are counted likewise. A percentage is null where the mean size is within the margin. Agreement between methods doesn't show that they're right.", "quantities": [{"quantity": "the level (+1/−1) from the conduction edge, in eV", "methods_and_checks": ["Plane-wave PAW DFT in our DFT code, in periodic amorphous cells of about 72 metal atoms that a learned potential quenched and r²SCAN relaxed. r²SCAN found the structures, and the hybrids are single points there. DD-PBE0 has 1/ε∞ of exact exchange, and HISS is a double range-separated hybrid. Each site is an O that was chosen at random, apart from its cell's others. \"HSE06, relaxed\" is no single point, but has each structure converged again in HSE06. At each charge DFT relaxed starting structures about the site. Where a first round of those gave a form of the wanted sort, with an even number of electrons, a learned potential proposed more. The lowest form of that sort was taken, which needn't be the lowest in the cell. Where hops were searched, it then settled, step by step, into any lower minimum that it reaches with its charge kept, either over less than 0.2 eV or, if that minimum is no hop away, by a way no higher than its lowest hop. The film wasn't annealed about it. At +1 it's the ion F⁻ at the chosen O's site, or within 2.5 Å of it. At −1, r²SCAN searched for a form that traps two further electrons on metals, of which one lies within 4.2 Å of that site or of the ion. Where there is none, or the level (+1/−1) lies over the conduction edge, it's a shallow donor as far as this search shows, and any such trap is at most metastable. Its starts had the ion at or beside its site, so that form and level are for an ion that has had no time to diffuse away. Parting into a neutral vacancy and a distant ion is often lower, and is estimated apart, where both were calculated. That adds the vacancy's formation energy to that of the added ion that is its cell's lowest in r²SCAN, with no interaction or barrier. Charge 0 wasn't searched, since all three traps of one electron that we tested gave it to the band in a larger cell. A formation energy has the Fermi level at the same method's conduction edge, counts F from ½F₂ and O from ½O₂ at rest, and has Kumagai and Oba's correction for a charge's images. A level (q/q′) is the Fermi level at which those charges' lowest forms tie. Unless they say otherwise, levels are counted from the same method's conduction edge in the perfect cell, with its atoms at rest, so a positive one is in the band. The valence edge is that cell's highest filled level, and a level under it means that the holes would rather be in the band. Two charges' forms may lie at different places, and what is calculated from both then includes the energy of that move. A site that has no such form, as one that traps nothing, has no value. At 30 sites of ten such defects in three compositions, r²SCAN's search was repeated with up to twice the starts and other random shakes. Of their 55 forms, 51 kept their energy within 0.05 eV. The other four differed by 0.3 to 0.5 eV (20 to 35% of r²SCAN's mean gap), two each way, so a search can miss a lower form. The two that fell were among the five traps beside F or Cl, so the level (+1/−1) may well be too high, there by 0.15 eV. In cells four times as large, relaxed again in r²SCAN at the lower cutoff and with no new search, 55 formation energies moved by 0.13 eV, and 39 levels by 0.12 (root mean squares; both about 9% of that gap). Those of charged added O, of two holes and of two trapped electrons moved by up to 0.5. At the same structures, 16 r²SCAN levels differed in VASP by 0.04 eV, and 47 formation energies by 0.08 (root mean squares; 3 and 6% of that gap). From each method's conduction edge, 27 two-electron levels of added O, and of N, F or Cl in an O's place, lay on average 0.60 eV higher in r²SCAN than in the RPA with G₀W₀'s edge, and 0.42 higher in HSE06 (20 and 14% of G₀W₀'s gap). DD-PBE0's and HISS's differed from the RPA's by 2 and 4% of it (root mean squares). No energy or level of this defect in an amorphous film was compared with a measurement, so those and their trends with composition are unchecked. In crystals, the enthalpies of making ZnF₂ and GaF₃ from their metals' oxides and F₂, with O₂ given off, were compared with measured ones, at 298 K and with r²SCAN's harmonic modes. HSE06's were 2.5% off (0.05 eV for each F; a root mean square), within our bar of 0.2 eV, r²SCAN's and DD-PBE0's 3%, and HISS's 6%. In crystalline In₂O₃ and ZnO, r²SCAN's search found no form that traps further electrons. That agrees with measured films of In₂O₃ and (Mg,Zn)O, in which F is a shallow donor, though most of their F gives no carrier. HSE06's gap of amorphous InGaZnO₄ is 21% under measured ones, and DD-PBE0's and HISS's are 8 to 9% over."], "members": [{"member": "cell 1, site 137 (In3)", "note": "One of its forms is shallow in r²SCAN.", "HSE06": 1.64, "DD-PBE0": 1.35, "HISS": 1.41}, {"member": "cell 1, site 151 (In4Zn)", "note": "One of its forms is shallow in r²SCAN.", "HSE06": 1.17, "DD-PBE0": 0.89, "HISS": 0.95}, {"member": "cell 2, site 81 (In3)", "note": "One of its forms is shallow in r²SCAN.", "HSE06": 1.12, "DD-PBE0": 0.84, "HISS": 0.82, "HSE06, relaxed": 1.06}, {"member": "cell 2, site 88 (InZn2)", "note": "Its charges' forms lie 2.9 Å apart. A form of it settled lower while its hops were searched. One of its forms is shallow in r²SCAN.", "HSE06": 0.75, "DD-PBE0": 0.46, "HISS": 0.47}, {"member": "cell 3, site 139 (In3Zn)", "note": "A form of it settled lower while its hops were searched. One of its forms is shallow in r²SCAN.", "HSE06": 1.28}, {"member": "cell 3, site 164 (In2Zn)", "note": "Its charges' forms lie 4.3 Å apart. One of its forms is shallow in r²SCAN.", "HSE06": 1.28, "DD-PBE0": 1.01, "HISS": 1.0, "HSE06, relaxed": 1.23}, {"member": "cell 4, site 123 (In4)", "note": "r²SCAN found no trap at it."}, {"member": "cell 4, site 76 (In3)", "note": "One of its forms is shallow in r²SCAN.", "DD-PBE0": 1.48, "HISS": 1.47}, {"member": "cell 5, site 113 (In3)", "note": "Its defect led to a lower form of the cell. A form of it settled lower while its hops were searched. One of its forms is shallow in r²SCAN.", "DD-PBE0": 0.69, "HSE06, relaxed": 0.92}, {"member": "cell 5, site 143 (In2Zn2)", "note": "A form of it settled lower while its hops were searched. One of its forms is shallow in r²SCAN.", "HSE06": 1.32, "DD-PBE0": 1.05, "HISS": 0.98, "HSE06, relaxed": 1.29}, {"member": "cell 6, site 100 (In2Zn)", "note": "r²SCAN found no trap at it."}, {"member": "cell 6, site 158 (InZn2)", "note": "One of its forms is shallow in r²SCAN.", "DD-PBE0": 1.17, "HISS": 1.21, "HSE06, relaxed": 1.39}, {"member": "cell 7, site 101 (In3)", "note": "Its charges' forms lie 3.8 Å apart. One of its forms is shallow in r²SCAN.", "DD-PBE0": 1.04}, {"member": "cell 7, site 89 (In4)", "note": "A form of it settled lower while its hops were searched. One of its forms is shallow in r²SCAN.", "DD-PBE0": 0.46}]}, {"quantity": "the formation energy at charge +1, in eV", "methods_and_checks": ["Plane-wave PAW DFT in our DFT code, in periodic amorphous cells of about 72 metal atoms that a learned potential quenched and r²SCAN relaxed. r²SCAN found the structures, and the hybrids are single points there. DD-PBE0 has 1/ε∞ of exact exchange, and HISS is a double range-separated hybrid. Each site is an O that was chosen at random, apart from its cell's others. \"HSE06, relaxed\" is no single point, but has each structure converged again in HSE06. At each charge DFT relaxed starting structures about the site. Where a first round of those gave a form of the wanted sort, with an even number of electrons, a learned potential proposed more. The lowest form of that sort was taken, which needn't be the lowest in the cell. Where hops were searched, it then settled, step by step, into any lower minimum that it reaches with its charge kept, either over less than 0.2 eV or, if that minimum is no hop away, by a way no higher than its lowest hop. The film wasn't annealed about it. At +1 it's the ion F⁻ at the chosen O's site, or within 2.5 Å of it. At −1, r²SCAN searched for a form that traps two further electrons on metals, of which one lies within 4.2 Å of that site or of the ion. Where there is none, or the level (+1/−1) lies over the conduction edge, it's a shallow donor as far as this search shows, and any such trap is at most metastable. Its starts had the ion at or beside its site, so that form and level are for an ion that has had no time to diffuse away. Parting into a neutral vacancy and a distant ion is often lower, and is estimated apart, where both were calculated. That adds the vacancy's formation energy to that of the added ion that is its cell's lowest in r²SCAN, with no interaction or barrier. Charge 0 wasn't searched, since all three traps of one electron that we tested gave it to the band in a larger cell. A formation energy has the Fermi level at the same method's conduction edge, counts F from ½F₂ and O from ½O₂ at rest, and has Kumagai and Oba's correction for a charge's images. A level (q/q′) is the Fermi level at which those charges' lowest forms tie. Unless they say otherwise, levels are counted from the same method's conduction edge in the perfect cell, with its atoms at rest, so a positive one is in the band. The valence edge is that cell's highest filled level, and a level under it means that the holes would rather be in the band. Two charges' forms may lie at different places, and what is calculated from both then includes the energy of that move. A site that has no such form, as one that traps nothing, has no value. At 30 sites of ten such defects in three compositions, r²SCAN's search was repeated with up to twice the starts and other random shakes. Of their 55 forms, 51 kept their energy within 0.05 eV. The other four differed by 0.3 to 0.5 eV (20 to 35% of r²SCAN's mean gap), two each way, so a search can miss a lower form. The two that fell were among the five traps beside F or Cl, so the level (+1/−1) may well be too high, there by 0.15 eV. In cells four times as large, relaxed again in r²SCAN at the lower cutoff and with no new search, 55 formation energies moved by 0.13 eV, and 39 levels by 0.12 (root mean squares; both about 9% of that gap). Those of charged added O, of two holes and of two trapped electrons moved by up to 0.5. At the same structures, 16 r²SCAN levels differed in VASP by 0.04 eV, and 47 formation energies by 0.08 (root mean squares; 3 and 6% of that gap). From each method's conduction edge, 27 two-electron levels of added O, and of N, F or Cl in an O's place, lay on average 0.60 eV higher in r²SCAN than in the RPA with G₀W₀'s edge, and 0.42 higher in HSE06 (20 and 14% of G₀W₀'s gap). DD-PBE0's and HISS's differed from the RPA's by 2 and 4% of it (root mean squares). No energy or level of this defect in an amorphous film was compared with a measurement, so those and their trends with composition are unchecked. In crystals, the enthalpies of making ZnF₂ and GaF₃ from their metals' oxides and F₂, with O₂ given off, were compared with measured ones, at 298 K and with r²SCAN's harmonic modes. HSE06's were 2.5% off (0.05 eV for each F; a root mean square), within our bar of 0.2 eV, r²SCAN's and DD-PBE0's 3%, and HISS's 6%. In crystalline In₂O₃ and ZnO, r²SCAN's search found no form that traps further electrons. That agrees with measured films of In₂O₃ and (Mg,Zn)O, in which F is a shallow donor, though most of their F gives no carrier. HSE06's gap of amorphous InGaZnO₄ is 21% under measured ones, and DD-PBE0's and HISS's are 8 to 9% over."], "members": [{"member": "cell 1, site 137 (In3)", "note": "Its own metals are In2.", "r²SCAN": -1.88, "HSE06": -1.81, "DD-PBE0": -1.52, "HISS": -1.57, "HSE06, relaxed": -1.76}, {"member": "cell 1, site 151 (In4Zn)", "note": "Its own metals are In3Zn.", "r²SCAN": -1.87, "HSE06": -1.77, "DD-PBE0": -1.48, "HSE06, relaxed": -1.72}, {"member": "cell 2, site 81 (In3)", "r²SCAN": -1.53, "HSE06": -1.36, "DD-PBE0": -1.08, "HISS": -1.01, "HSE06, relaxed": -1.28}, {"member": "cell 2, site 88 (InZn2)", "note": "Its own metals are InZn. A form of it settled lower while its hops were searched.", "r²SCAN": -1.89, "HSE06": -1.77, "DD-PBE0": -1.48, "HISS": -1.43}, {"member": "cell 3, site 139 (In3Zn)", "note": "Its own metals are In3. A form of it settled lower while its hops were searched.", "r²SCAN": -1.93, "HSE06": -1.62, "DD-PBE0": -1.35, "HISS": -1.08, "HSE06, relaxed": -1.57}, {"member": "cell 3, site 164 (In2Zn)", "r²SCAN": -2.26, "HSE06": -2.12, "DD-PBE0": -1.84, "HISS": -1.81, "HSE06, relaxed": -2.05}, {"member": "cell 4, site 123 (In4)", "note": "r²SCAN found no trap for further electrons at it.", "r²SCAN": -1.67, "HSE06": -1.53, "DD-PBE0": -1.25, "HISS": -1.23, "HSE06, relaxed": -1.47}, {"member": "cell 4, site 76 (In3)", "r²SCAN": -1.93, "DD-PBE0": -1.47, "HISS": -1.35, "HSE06, relaxed": -1.7}, {"member": "cell 5, site 113 (In3)", "note": "Its own metals are InZn. Its defect led to a lower form of the cell. A form of it settled lower while its hops were searched.", "r²SCAN": -2.18, "DD-PBE0": -1.69, "HISS": -1.51, "HSE06, relaxed": -1.94}, {"member": "cell 5, site 143 (In2Zn2)", "note": "Its own metals are In2Zn. A form of it settled lower while its hops were searched.", "r²SCAN": -1.65, "DD-PBE0": -1.21}, {"member": "cell 6, site 100 (In2Zn)", "note": "r²SCAN found no trap for further electrons at it.", "r²SCAN": -2.2, "HSE06": -2.03, "HISS": -1.7, "HSE06, relaxed": -1.99}, {"member": "cell 6, site 158 (InZn2)", "r²SCAN": -2.06, "DD-PBE0": -1.67, "HISS": -1.66, "HSE06, relaxed": -1.9}, {"member": "cell 7, site 101 (In3)", "r²SCAN": -1.77, "HISS": -1.29, "HSE06, relaxed": -1.56}, {"member": "cell 7, site 89 (In4)", "note": "Its own metals are In3. A form of it settled lower while its hops were searched.", "r²SCAN": -1.78, "HSE06": -1.57, "DD-PBE0": -1.29, "HISS": -1.16, "HSE06, relaxed": -1.56}]}, {"quantity": "the formation energy at charge −1, in eV", "methods_and_checks": ["Plane-wave PAW DFT in our DFT code, in periodic amorphous cells of about 72 metal atoms that a learned potential quenched and r²SCAN relaxed. r²SCAN found the structures, and the hybrids are single points there. DD-PBE0 has 1/ε∞ of exact exchange, and HISS is a double range-separated hybrid. Each site is an O that was chosen at random, apart from its cell's others. \"HSE06, relaxed\" is no single point, but has each structure converged again in HSE06. At each charge DFT relaxed starting structures about the site. Where a first round of those gave a form of the wanted sort, with an even number of electrons, a learned potential proposed more. The lowest form of that sort was taken, which needn't be the lowest in the cell. Where hops were searched, it then settled, step by step, into any lower minimum that it reaches with its charge kept, either over less than 0.2 eV or, if that minimum is no hop away, by a way no higher than its lowest hop. The film wasn't annealed about it. At +1 it's the ion F⁻ at the chosen O's site, or within 2.5 Å of it. At −1, r²SCAN searched for a form that traps two further electrons on metals, of which one lies within 4.2 Å of that site or of the ion. Where there is none, or the level (+1/−1) lies over the conduction edge, it's a shallow donor as far as this search shows, and any such trap is at most metastable. Its starts had the ion at or beside its site, so that form and level are for an ion that has had no time to diffuse away. Parting into a neutral vacancy and a distant ion is often lower, and is estimated apart, where both were calculated. That adds the vacancy's formation energy to that of the added ion that is its cell's lowest in r²SCAN, with no interaction or barrier. Charge 0 wasn't searched, since all three traps of one electron that we tested gave it to the band in a larger cell. A formation energy has the Fermi level at the same method's conduction edge, counts F from ½F₂ and O from ½O₂ at rest, and has Kumagai and Oba's correction for a charge's images. A level (q/q′) is the Fermi level at which those charges' lowest forms tie. Unless they say otherwise, levels are counted from the same method's conduction edge in the perfect cell, with its atoms at rest, so a positive one is in the band. The valence edge is that cell's highest filled level, and a level under it means that the holes would rather be in the band. Two charges' forms may lie at different places, and what is calculated from both then includes the energy of that move. A site that has no such form, as one that traps nothing, has no value. At 30 sites of ten such defects in three compositions, r²SCAN's search was repeated with up to twice the starts and other random shakes. Of their 55 forms, 51 kept their energy within 0.05 eV. The other four differed by 0.3 to 0.5 eV (20 to 35% of r²SCAN's mean gap), two each way, so a search can miss a lower form. The two that fell were among the five traps beside F or Cl, so the level (+1/−1) may well be too high, there by 0.15 eV. In cells four times as large, relaxed again in r²SCAN at the lower cutoff and with no new search, 55 formation energies moved by 0.13 eV, and 39 levels by 0.12 (root mean squares; both about 9% of that gap). Those of charged added O, of two holes and of two trapped electrons moved by up to 0.5. At the same structures, 16 r²SCAN levels differed in VASP by 0.04 eV, and 47 formation energies by 0.08 (root mean squares; 3 and 6% of that gap). From each method's conduction edge, 27 two-electron levels of added O, and of N, F or Cl in an O's place, lay on average 0.60 eV higher in r²SCAN than in the RPA with G₀W₀'s edge, and 0.42 higher in HSE06 (20 and 14% of G₀W₀'s gap). DD-PBE0's and HISS's differed from the RPA's by 2 and 4% of it (root mean squares). No energy or level of this defect in an amorphous film was compared with a measurement, so those and their trends with composition are unchecked. In crystals, the enthalpies of making ZnF₂ and GaF₃ from their metals' oxides and F₂, with O₂ given off, were compared with measured ones, at 298 K and with r²SCAN's harmonic modes. HSE06's were 2.5% off (0.05 eV for each F; a root mean square), within our bar of 0.2 eV, r²SCAN's and DD-PBE0's 3%, and HISS's 6%. In crystalline In₂O₃ and ZnO, r²SCAN's search found no form that traps further electrons. That agrees with measured films of In₂O₃ and (Mg,Zn)O, in which F is a shallow donor, though most of their F gives no carrier. HSE06's gap of amorphous InGaZnO₄ is 21% under measured ones, and DD-PBE0's and HISS's are 8 to 9% over."], "members": [{"member": "cell 1, site 137 (In3)", "note": "One of its forms is shallow in r²SCAN.", "HSE06": 1.46, "DD-PBE0": 1.19, "HISS": 1.26, "HSE06, relaxed": 1.4}, {"member": "cell 1, site 151 (In4Zn)", "note": "Its own metals are In3Zn. One of its forms is shallow in r²SCAN.", "HSE06": 0.57, "DD-PBE0": 0.29, "HISS": 0.41, "HSE06, relaxed": 0.55}, {"member": "cell 2, site 81 (In3)", "note": "Its own metals are In4. One of its forms is shallow in r²SCAN.", "r²SCAN": 1.0, "HSE06": 0.88, "DD-PBE0": 0.6}, {"member": "cell 2, site 88 (InZn2)", "note": "Its own metals are In3Zn. One of its forms is shallow in r²SCAN.", "r²SCAN": -0.3, "HSE06": -0.27, "DD-PBE0": -0.57, "HISS": -0.48, "HSE06, relaxed": -0.28}, {"member": "cell 3, site 139 (In3Zn)", "note": "Its own metals are In3. One of its forms is shallow in r²SCAN.", "HSE06": 0.93, "DD-PBE0": 0.64, "HISS": 0.86}, {"member": "cell 3, site 164 (In2Zn)", "note": "Its own metals are In2Zn2. One of its forms is shallow in r²SCAN.", "HSE06": 0.45, "DD-PBE0": 0.18, "HISS": 0.2, "HSE06, relaxed": 0.41}, {"member": "cell 4, site 76 (In3)", "note": "One of its forms is shallow in r²SCAN.", "DD-PBE0": 1.5}, {"member": "cell 5, site 113 (In3)", "note": "Its own metals are InZn. Its defect led to a lower form of the cell. One of its forms is shallow in r²SCAN.", "r²SCAN": -0.03, "HSE06": -0.04, "DD-PBE0": -0.31, "HISS": -0.06, "HSE06, relaxed": -0.1}, {"member": "cell 5, site 143 (In2Zn2)", "note": "One of its forms is shallow in r²SCAN.", "HSE06": 1.15, "DD-PBE0": 0.88, "HISS": 0.82, "HSE06, relaxed": 1.12}, {"member": "cell 6, site 158 (InZn2)", "note": "One of its forms is shallow in r²SCAN.", "HSE06": 0.96, "DD-PBE0": 0.68, "HSE06, relaxed": 0.89}, {"member": "cell 7, site 101 (In3)", "note": "Its own metals are In2Zn. One of its forms is shallow in r²SCAN.", "DD-PBE0": 0.74}, {"member": "cell 7, site 89 (In4)", "note": "Its own metals are In2. One of its forms is shallow in r²SCAN.", "DD-PBE0": -0.36, "HISS": 0.0}]}, {"quantity": "the Fermi level at which the ion at charge +1 would take two electrons and part into a neutral vacancy and a distant ion, from the conduction edge, in eV", "methods_and_checks": ["Plane-wave PAW DFT in our DFT code, in periodic amorphous cells of about 72 metal atoms that a learned potential quenched and r²SCAN relaxed. r²SCAN found the structures, and the hybrids are single points there. DD-PBE0 has 1/ε∞ of exact exchange, and HISS is a double range-separated hybrid. Each site is an O that was chosen at random, apart from its cell's others. \"HSE06, relaxed\" is no single point, but has each structure converged again in HSE06. At each charge DFT relaxed starting structures about the site. Where a first round of those gave a form of the wanted sort, with an even number of electrons, a learned potential proposed more. The lowest form of that sort was taken, which needn't be the lowest in the cell. Where hops were searched, it then settled, step by step, into any lower minimum that it reaches with its charge kept, either over less than 0.2 eV or, if that minimum is no hop away, by a way no higher than its lowest hop. The film wasn't annealed about it. At +1 it's the ion F⁻ at the chosen O's site, or within 2.5 Å of it. At −1, r²SCAN searched for a form that traps two further electrons on metals, of which one lies within 4.2 Å of that site or of the ion. Where there is none, or the level (+1/−1) lies over the conduction edge, it's a shallow donor as far as this search shows, and any such trap is at most metastable. Its starts had the ion at or beside its site, so that form and level are for an ion that has had no time to diffuse away. Parting into a neutral vacancy and a distant ion is often lower, and is estimated apart, where both were calculated. That adds the vacancy's formation energy to that of the added ion that is its cell's lowest in r²SCAN, with no interaction or barrier. Charge 0 wasn't searched, since all three traps of one electron that we tested gave it to the band in a larger cell. A formation energy has the Fermi level at the same method's conduction edge, counts F from ½F₂ and O from ½O₂ at rest, and has Kumagai and Oba's correction for a charge's images. A level (q/q′) is the Fermi level at which those charges' lowest forms tie. Unless they say otherwise, levels are counted from the same method's conduction edge in the perfect cell, with its atoms at rest, so a positive one is in the band. The valence edge is that cell's highest filled level, and a level under it means that the holes would rather be in the band. Two charges' forms may lie at different places, and what is calculated from both then includes the energy of that move. A site that has no such form, as one that traps nothing, has no value. At 30 sites of ten such defects in three compositions, r²SCAN's search was repeated with up to twice the starts and other random shakes. Of their 55 forms, 51 kept their energy within 0.05 eV. The other four differed by 0.3 to 0.5 eV (20 to 35% of r²SCAN's mean gap), two each way, so a search can miss a lower form. The two that fell were among the five traps beside F or Cl, so the level (+1/−1) may well be too high, there by 0.15 eV. In cells four times as large, relaxed again in r²SCAN at the lower cutoff and with no new search, 55 formation energies moved by 0.13 eV, and 39 levels by 0.12 (root mean squares; both about 9% of that gap). Those of charged added O, of two holes and of two trapped electrons moved by up to 0.5. At the same structures, 16 r²SCAN levels differed in VASP by 0.04 eV, and 47 formation energies by 0.08 (root mean squares; 3 and 6% of that gap). From each method's conduction edge, 27 two-electron levels of added O, and of N, F or Cl in an O's place, lay on average 0.60 eV higher in r²SCAN than in the RPA with G₀W₀'s edge, and 0.42 higher in HSE06 (20 and 14% of G₀W₀'s gap). DD-PBE0's and HISS's differed from the RPA's by 2 and 4% of it (root mean squares). No energy or level of this defect in an amorphous film was compared with a measurement, so those and their trends with composition are unchecked. In crystals, the enthalpies of making ZnF₂ and GaF₃ from their metals' oxides and F₂, with O₂ given off, were compared with measured ones, at 298 K and with r²SCAN's harmonic modes. HSE06's were 2.5% off (0.05 eV for each F; a root mean square), within our bar of 0.2 eV, r²SCAN's and DD-PBE0's 3%, and HISS's 6%. In crystalline In₂O₃ and ZnO, r²SCAN's search found no form that traps further electrons. That agrees with measured films of In₂O₃ and (Mg,Zn)O, in which F is a shallow donor, though most of their F gives no carrier. HSE06's gap of amorphous InGaZnO₄ is 21% under measured ones, and DD-PBE0's and HISS's are 8 to 9% over."], "members": [{"member": "cell 1, site 137 (In3)", "note": "The bare vacancy is shallow in r²SCAN.", "r²SCAN": 1.01, "HSE06": 0.88, "DD-PBE0": 0.6, "HISS": 0.59, "HSE06, relaxed": 0.84}, {"member": "cell 2, site 88 (InZn2)", "note": "A form of it settled lower while its hops were searched.", "r²SCAN": 0.5, "HSE06": 0.41, "HISS": 0.02, "HSE06, relaxed": 0.41}, {"member": "cell 3, site 139 (In3Zn)", "note": "A form of it settled lower while its hops were searched. The bare vacancy is shallow in r²SCAN.", "r²SCAN": 1.56, "DD-PBE0": 1.18, "HISS": 1.23, "HSE06, relaxed": 1.35}, {"member": "cell 3, site 164 (In2Zn)", "r²SCAN": 1.66, "HSE06": 1.51, "DD-PBE0": 1.23, "HISS": 1.24, "HSE06, relaxed": 1.43}, {"member": "cell 4, site 123 (In4)", "note": "The bare vacancy is shallow in r²SCAN.", "DD-PBE0": 0.69, "HSE06, relaxed": 0.92}, {"member": "cell 4, site 76 (In3)", "r²SCAN": 1.15, "HSE06": 0.92, "DD-PBE0": 0.64, "HISS": 0.57, "HSE06, relaxed": 0.88}, {"member": "cell 5, site 143 (In2Zn2)", "note": "A form of it settled lower while its hops were searched. The bare vacancy is shallow in r²SCAN.", "r²SCAN": 1.29, "HSE06": 1.21, "DD-PBE0": 0.93, "HISS": 1.0, "HSE06, relaxed": 1.17}, {"member": "cell 6, site 100 (In2Zn)", "note": "The bare vacancy is shallow in r²SCAN.", "r²SCAN": 1.87, "HSE06": 1.82, "DD-PBE0": 1.54, "HISS": 1.64, "HSE06, relaxed": 1.77}, {"member": "cell 6, site 158 (InZn2)", "r²SCAN": 1.04, "HSE06": 0.96, "DD-PBE0": 0.67, "HSE06, relaxed": 0.92}]}, {"quantity": "the energy of filling the same site's vacancy from ½F₂, from charge 0 to +1, with electrons at the conduction edge, in eV", "methods_and_checks": ["Plane-wave PAW DFT in our DFT code, in periodic amorphous cells of about 72 metal atoms that a learned potential quenched and r²SCAN relaxed. r²SCAN found the structures, and the hybrids are single points there. DD-PBE0 has 1/ε∞ of exact exchange, and HISS is a double range-separated hybrid. Each site is an O that was chosen at random, apart from its cell's others. \"HSE06, relaxed\" is no single point, but has each structure converged again in HSE06. At each charge DFT relaxed starting structures about the site. Where a first round of those gave a form of the wanted sort, with an even number of electrons, a learned potential proposed more. The lowest form of that sort was taken, which needn't be the lowest in the cell. Where hops were searched, it then settled, step by step, into any lower minimum that it reaches with its charge kept, either over less than 0.2 eV or, if that minimum is no hop away, by a way no higher than its lowest hop. The film wasn't annealed about it. At +1 it's the ion F⁻ at the chosen O's site, or within 2.5 Å of it. At −1, r²SCAN searched for a form that traps two further electrons on metals, of which one lies within 4.2 Å of that site or of the ion. Where there is none, or the level (+1/−1) lies over the conduction edge, it's a shallow donor as far as this search shows, and any such trap is at most metastable. Its starts had the ion at or beside its site, so that form and level are for an ion that has had no time to diffuse away. Parting into a neutral vacancy and a distant ion is often lower, and is estimated apart, where both were calculated. That adds the vacancy's formation energy to that of the added ion that is its cell's lowest in r²SCAN, with no interaction or barrier. Charge 0 wasn't searched, since all three traps of one electron that we tested gave it to the band in a larger cell. A formation energy has the Fermi level at the same method's conduction edge, counts F from ½F₂ and O from ½O₂ at rest, and has Kumagai and Oba's correction for a charge's images. A level (q/q′) is the Fermi level at which those charges' lowest forms tie. Unless they say otherwise, levels are counted from the same method's conduction edge in the perfect cell, with its atoms at rest, so a positive one is in the band. The valence edge is that cell's highest filled level, and a level under it means that the holes would rather be in the band. Two charges' forms may lie at different places, and what is calculated from both then includes the energy of that move. A site that has no such form, as one that traps nothing, has no value. At 30 sites of ten such defects in three compositions, r²SCAN's search was repeated with up to twice the starts and other random shakes. Of their 55 forms, 51 kept their energy within 0.05 eV. The other four differed by 0.3 to 0.5 eV (20 to 35% of r²SCAN's mean gap), two each way, so a search can miss a lower form. The two that fell were among the five traps beside F or Cl, so the level (+1/−1) may well be too high, there by 0.15 eV. In cells four times as large, relaxed again in r²SCAN at the lower cutoff and with no new search, 55 formation energies moved by 0.13 eV, and 39 levels by 0.12 (root mean squares; both about 9% of that gap). Those of charged added O, of two holes and of two trapped electrons moved by up to 0.5. At the same structures, 16 r²SCAN levels differed in VASP by 0.04 eV, and 47 formation energies by 0.08 (root mean squares; 3 and 6% of that gap). From each method's conduction edge, 27 two-electron levels of added O, and of N, F or Cl in an O's place, lay on average 0.60 eV higher in r²SCAN than in the RPA with G₀W₀'s edge, and 0.42 higher in HSE06 (20 and 14% of G₀W₀'s gap). DD-PBE0's and HISS's differed from the RPA's by 2 and 4% of it (root mean squares). No energy or level of this defect in an amorphous film was compared with a measurement, so those and their trends with composition are unchecked. In crystals, the enthalpies of making ZnF₂ and GaF₃ from their metals' oxides and F₂, with O₂ given off, were compared with measured ones, at 298 K and with r²SCAN's harmonic modes. HSE06's were 2.5% off (0.05 eV for each F; a root mean square), within our bar of 0.2 eV, r²SCAN's and DD-PBE0's 3%, and HISS's 6%. In crystalline In₂O₃ and ZnO, r²SCAN's search found no form that traps further electrons. That agrees with measured films of In₂O₃ and (Mg,Zn)O, in which F is a shallow donor, though most of their F gives no carrier. HSE06's gap of amorphous InGaZnO₄ is 21% under measured ones, and DD-PBE0's and HISS's are 8 to 9% over."], "members": [{"member": "cell 1, site 137 (In3)", "note": "The bare vacancy is shallow in r²SCAN.", "r²SCAN": -5.24, "HSE06": -4.89, "DD-PBE0": -4.62, "HISS": -5.05, "HSE06, relaxed": -4.84}, {"member": "cell 2, site 88 (InZn2)", "r²SCAN": -4.09, "HSE06": -3.79, "DD-PBE0": -3.51, "HISS": -3.76, "HSE06, relaxed": -3.79}, {"member": "cell 3, site 139 (In3Zn)", "note": "The bare vacancy is shallow in r²SCAN.", "r²SCAN": -5.58, "HSE06": -5.26, "DD-PBE0": -5.03, "HISS": -5.49, "HSE06, relaxed": -5.17}, {"member": "cell 3, site 164 (In2Zn)", "r²SCAN": -5.79, "HSE06": -5.39, "DD-PBE0": -5.12, "HISS": -5.51, "HSE06, relaxed": -5.34}, {"member": "cell 4, site 123 (In4)", "note": "The bare vacancy is shallow in r²SCAN.", "r²SCAN": -5.18, "HSE06": -4.89, "DD-PBE0": -4.63, "HISS": -5.2, "HSE06, relaxed": -4.83}, {"member": "cell 4, site 76 (In3)", "r²SCAN": -5.34, "HSE06": -4.8, "DD-PBE0": -4.53, "HISS": -4.78, "HSE06, relaxed": -4.76}, {"member": "cell 5, site 143 (In2Zn2)", "note": "The bare vacancy is shallow in r²SCAN.", "r²SCAN": -5.78, "HSE06": -5.5, "DD-PBE0": -5.23, "HISS": -5.77, "HSE06, relaxed": -5.46}, {"member": "cell 6, site 100 (In2Zn)", "note": "The bare vacancy is shallow in r²SCAN.", "r²SCAN": -6.69, "HSE06": -6.47, "DD-PBE0": -6.21, "HISS": -6.86, "HSE06, relaxed": -6.4}, {"member": "cell 6, site 158 (InZn2)", "r²SCAN": -5.03, "HSE06": -4.74, "DD-PBE0": -4.46, "HISS": -4.9, "HSE06, relaxed": -4.7}], "agreement": {"margin": 0.05, "all methods": {"on_each_member's_sign": {"agree": 9, "disagree": 0}, "on_each_pair's_order": {"agree": 30, "disagree": 4, "too_close_to_tell": 2}}, "HSE06 against r²SCAN": {"on_each_member's_sign": {"agree": 9, "disagree": 0}, "on_each_pair's_order": {"agree": 32, "disagree": 2, "too_close_to_tell": 2}, "mean_difference": 0.332, "mean_absolute_difference_as_percent_of_the_mean_size": 6.1, "mean_absolute_difference_in_changes_between_members_as_percent_of_their_mean_size": 12.6}, "DD-PBE0 against r²SCAN": {"on_each_member's_sign": {"agree": 9, "disagree": 0}, "on_each_pair's_order": {"agree": 32, "disagree": 2, "too_close_to_tell": 2}, "mean_difference": 0.598, "mean_absolute_difference_as_percent_of_the_mean_size": 11.0, "mean_absolute_difference_in_changes_between_members_as_percent_of_their_mean_size": 13.0}, "HISS against r²SCAN": {"on_each_member's_sign": {"agree": 9, "disagree": 0}, "on_each_pair's_order": {"agree": 30, "disagree": 4, "too_close_to_tell": 2}, "mean_difference": 0.156, "mean_absolute_difference_as_percent_of_the_mean_size": 3.7, "mean_absolute_difference_in_changes_between_members_as_percent_of_their_mean_size": 32.4}, "HSE06, relaxed against r²SCAN": {"on_each_member's_sign": {"agree": 9, "disagree": 0}, "on_each_pair's_order": {"agree": 32, "disagree": 2, "too_close_to_tell": 2}, "mean_difference": 0.381, "mean_absolute_difference_as_percent_of_the_mean_size": 7.0, "mean_absolute_difference_in_changes_between_members_as_percent_of_their_mean_size": 13.1}}}, {"quantity": "the barrier of the lowest hop found at charge +1 (F moves to another place), in eV", "methods_and_checks": ["Plane-wave PAW DFT in our DFT code, in periodic amorphous cells of about 72 metal atoms that a learned potential quenched and r²SCAN relaxed. r²SCAN found the structures, and the hybrids are single points there. DD-PBE0 has 1/ε∞ of exact exchange, and HISS is a double range-separated hybrid. Each site is an O that was chosen at random, apart from its cell's others. \"HSE06, relaxed\" is no single point, but has each structure converged again in HSE06. At each charge DFT relaxed starting structures about the site. Where a first round of those gave a form of the wanted sort, with an even number of electrons, a learned potential proposed more. The lowest form of that sort was taken, which needn't be the lowest in the cell. Where hops were searched, it then settled, step by step, into any lower minimum that it reaches with its charge kept, either over less than 0.2 eV or, if that minimum is no hop away, by a way no higher than its lowest hop. The film wasn't annealed about it. At +1 it's the ion F⁻ at the chosen O's site, or within 2.5 Å of it. At −1, r²SCAN searched for a form that traps two further electrons on metals, of which one lies within 4.2 Å of that site or of the ion. Where there is none, or the level (+1/−1) lies over the conduction edge, it's a shallow donor as far as this search shows, and any such trap is at most metastable. Its starts had the ion at or beside its site, so that form and level are for an ion that has had no time to diffuse away. Parting into a neutral vacancy and a distant ion is often lower, and is estimated apart, where both were calculated. That adds the vacancy's formation energy to that of the added ion that is its cell's lowest in r²SCAN, with no interaction or barrier. Charge 0 wasn't searched, since all three traps of one electron that we tested gave it to the band in a larger cell. A hop moves the defect by over 1.5 Å, or changes which anions are bonded to each other. It keeps its charge all the way, and in r²SCAN has a barrier back of at least 0.15 eV. Ways on which the charge leaves for a band weren't aimed at, and don't count. A move of under 2.5 Å counts only if the ion both loses a metal and gains one. Changing places with an O was hardly searched. A hop may only cross the void that it's in, and leaving that can take several times as much, so the lowest doesn't show how mobile it is. Its hops were aimed at places between the film's atoms. Most leave its own site vacant, though an O may move in. Those by way of a second vacancy, which may be far lower, weren't searched. A hop's barrier is r²SCAN's highest saddle over the start, with no zero-point energy or correction for images. Where it has several, those within 0.1 eV of that one were tested too, and some lower ones, as where its prefactor is large. Its rate adds the waiting time over any of them that lengthens the wait by a quarter or more in some method. An untested one may still be the slowest. A rate is along that one way, and counts no time in any minimum but the start. A hop's end may fall further. A single hop may be undone, so these aren't the activation energies of diffusion. A hop is a site's lowest of its sort in r²SCAN, even where the defect would sooner ionise. A site has no value where none of that sort was converged, and may have none where its search suggests a lower one, so those that have one needn't be typical. Nor has it one in a method in which the hop is shallow, with a filled level at its start or a counted saddle over the conduction edge or within 0.3 eV of it. Of a site's hops that end with the same sort of bonds among anions, only the lowest counts, and none does where a lower way was left unjoined. At 14 sites of seven such defects in two compositions, r²SCAN's search was repeated with about twice the starts and paths. Two, of F and Cl in an O's place, found lower starts and hadn't ended. Of the others' 14 lowest barriers, eight stayed within 0.05 eV, and six fell, by 3 to 23%, so a lower hop is often missed. Converged again in cells four times as large, in r²SCAN at the lower cutoff, 13 barriers moved by 0.06 eV (root mean square; 4% of their mean), and one of them by about 20%. Another, which moves 26 atoms, didn't converge there. At the same structures, 94 r²SCAN barriers, none of them O₂'s, differed in VASP by 0.05 eV (root mean square; 4% of their mean), and the oxide ion's by 9%. Against the RPA at the same structures, 131 barriers of F, Cl, N₂ and the oxide ion differed by 8% in r²SCAN, 4% in HSE06, 5% in DD-PBE0 and 14% in HISS (root mean squares, over their mean of 1.3 eV). These defects' prefactors weren't tested, and nor was the harmonic approximation. We know of no measured barrier or rate that is surely this defect's, so these values are unchecked."], "members": [{"member": "cell 1, site 137 (In3)", "note": "Its own metals are In2.", "r²SCAN": 1.36, "HSE06": 1.25, "DD-PBE0": 1.26, "HISS": 1.16, "HSE06, relaxed": 1.22}, {"member": "cell 1, site 151 (In4Zn)", "note": "Its own metals are In3Zn.", "r²SCAN": 1.57, "HSE06": 1.64, "DD-PBE0": 1.63, "HISS": 1.77}, {"member": "cell 2, site 81 (In3)", "HISS": 1.29, "HSE06, relaxed": 1.25}, {"member": "cell 2, site 88 (InZn2)", "note": "Its own metals are InZn.", "r²SCAN": 2.07, "HSE06": 2.04, "DD-PBE0": 2.04, "HISS": 1.93, "HSE06, relaxed": 2.05}, {"member": "cell 3, site 139 (In3Zn)", "note": "Its own metals are In3. It starts from a lower form than the first search's, into which it settled.", "r²SCAN": 1.2, "HSE06": 0.98, "HSE06, relaxed": 1.01}, {"member": "cell 4, site 123 (In4)", "r²SCAN": 2.22, "HSE06": 2.34, "DD-PBE0": 2.34, "HISS": 2.56, "HSE06, relaxed": 2.33}, {"member": "cell 4, site 76 (In3)", "r²SCAN": 2.13, "HSE06": 2.18, "DD-PBE0": 2.18, "HISS": 2.36, "HSE06, relaxed": 2.19}, {"member": "cell 5, site 143 (In2Zn2)", "note": "Its own metals are In2Zn. It starts from a lower form than the first search's, into which it settled.", "r²SCAN": 1.66, "HSE06": 1.76, "DD-PBE0": 1.76, "HISS": 1.92, "HSE06, relaxed": 1.77}, {"member": "cell 6, site 100 (In2Zn)", "r²SCAN": 1.19, "HSE06": 1.32, "DD-PBE0": 1.32, "HISS": 1.54}, {"member": "cell 7, site 101 (In3)", "r²SCAN": 1.66, "HSE06": 1.6, "HISS": 1.6, "HSE06, relaxed": 1.59}, {"member": "cell 7, site 89 (In4)", "note": "Its own metals are In3.", "r²SCAN": 0.64, "HSE06": 0.61, "DD-PBE0": 0.61, "HISS": 0.52, "HSE06, relaxed": 0.67}]}, {"quantity": "the energy of filling the same site's vacancy from ½F₂, from charge +2 to +1, with electrons at the conduction edge, in eV", "methods_and_checks": ["Plane-wave PAW DFT in our DFT code, in periodic amorphous cells of about 72 metal atoms that a learned potential quenched and r²SCAN relaxed. r²SCAN found the structures, and the hybrids are single points there. DD-PBE0 has 1/ε∞ of exact exchange, and HISS is a double range-separated hybrid. Each site is an O that was chosen at random, apart from its cell's others. \"HSE06, relaxed\" is no single point, but has each structure converged again in HSE06. At each charge DFT relaxed starting structures about the site. Where a first round of those gave a form of the wanted sort, with an even number of electrons, a learned potential proposed more. The lowest form of that sort was taken, which needn't be the lowest in the cell. Where hops were searched, it then settled, step by step, into any lower minimum that it reaches with its charge kept, either over less than 0.2 eV or, if that minimum is no hop away, by a way no higher than its lowest hop. The film wasn't annealed about it. At +1 it's the ion F⁻ at the chosen O's site, or within 2.5 Å of it. At −1, r²SCAN searched for a form that traps two further electrons on metals, of which one lies within 4.2 Å of that site or of the ion. Where there is none, or the level (+1/−1) lies over the conduction edge, it's a shallow donor as far as this search shows, and any such trap is at most metastable. Its starts had the ion at or beside its site, so that form and level are for an ion that has had no time to diffuse away. Parting into a neutral vacancy and a distant ion is often lower, and is estimated apart, where both were calculated. That adds the vacancy's formation energy to that of the added ion that is its cell's lowest in r²SCAN, with no interaction or barrier. Charge 0 wasn't searched, since all three traps of one electron that we tested gave it to the band in a larger cell. A formation energy has the Fermi level at the same method's conduction edge, counts F from ½F₂ and O from ½O₂ at rest, and has Kumagai and Oba's correction for a charge's images. A level (q/q′) is the Fermi level at which those charges' lowest forms tie. Unless they say otherwise, levels are counted from the same method's conduction edge in the perfect cell, with its atoms at rest, so a positive one is in the band. The valence edge is that cell's highest filled level, and a level under it means that the holes would rather be in the band. Two charges' forms may lie at different places, and what is calculated from both then includes the energy of that move. A site that has no such form, as one that traps nothing, has no value. At 30 sites of ten such defects in three compositions, r²SCAN's search was repeated with up to twice the starts and other random shakes. Of their 55 forms, 51 kept their energy within 0.05 eV. The other four differed by 0.3 to 0.5 eV (20 to 35% of r²SCAN's mean gap), two each way, so a search can miss a lower form. The two that fell were among the five traps beside F or Cl, so the level (+1/−1) may well be too high, there by 0.15 eV. In cells four times as large, relaxed again in r²SCAN at the lower cutoff and with no new search, 55 formation energies moved by 0.13 eV, and 39 levels by 0.12 (root mean squares; both about 9% of that gap). Those of charged added O, of two holes and of two trapped electrons moved by up to 0.5. At the same structures, 16 r²SCAN levels differed in VASP by 0.04 eV, and 47 formation energies by 0.08 (root mean squares; 3 and 6% of that gap). From each method's conduction edge, 27 two-electron levels of added O, and of N, F or Cl in an O's place, lay on average 0.60 eV higher in r²SCAN than in the RPA with G₀W₀'s edge, and 0.42 higher in HSE06 (20 and 14% of G₀W₀'s gap). DD-PBE0's and HISS's differed from the RPA's by 2 and 4% of it (root mean squares). No energy or level of this defect in an amorphous film was compared with a measurement, so those and their trends with composition are unchecked. In crystals, the enthalpies of making ZnF₂ and GaF₃ from their metals' oxides and F₂, with O₂ given off, were compared with measured ones, at 298 K and with r²SCAN's harmonic modes. HSE06's were 2.5% off (0.05 eV for each F; a root mean square), within our bar of 0.2 eV, r²SCAN's and DD-PBE0's 3%, and HISS's 6%. In crystalline In₂O₃ and ZnO, r²SCAN's search found no form that traps further electrons. That agrees with measured films of In₂O₃ and (Mg,Zn)O, in which F is a shallow donor, though most of their F gives no carrier. HSE06's gap of amorphous InGaZnO₄ is 21% under measured ones, and DD-PBE0's and HISS's are 8 to 9% over."], "members": [{"member": "cell 1, site 151 (In4Zn)", "r²SCAN": -4.19, "HSE06": -4.12, "DD-PBE0": -4.41, "HISS": -4.85, "HSE06, relaxed": -4.14}, {"member": "cell 2, site 88 (InZn2)", "r²SCAN": -4.5, "HSE06": -4.41, "DD-PBE0": -4.69, "HISS": -4.96, "HSE06, relaxed": -4.46}, {"member": "cell 3, site 139 (In3Zn)", "r²SCAN": -3.72, "HSE06": -3.53, "DD-PBE0": -3.82, "HISS": -4.11, "HSE06, relaxed": -3.54}, {"member": "cell 3, site 164 (In2Zn)", "r²SCAN": -4.04, "HSE06": -3.94, "DD-PBE0": -4.23, "HISS": -4.62, "HSE06, relaxed": -3.92}, {"member": "cell 4, site 123 (In4)", "r²SCAN": -4.1, "HSE06": -4.07, "DD-PBE0": -4.36, "HISS": -4.91, "HSE06, relaxed": -4.1}, {"member": "cell 4, site 76 (In3)", "r²SCAN": -4.3, "HSE06": -4.23, "DD-PBE0": -4.52, "HISS": -5.02, "HSE06, relaxed": -4.27}, {"member": "cell 5, site 143 (In2Zn2)", "r²SCAN": -4.26, "HSE06": -4.22, "DD-PBE0": -4.51, "HISS": -4.97, "HSE06, relaxed": -4.24}, {"member": "cell 6, site 100 (In2Zn)", "r²SCAN": -3.64, "HSE06": -3.47, "DD-PBE0": -3.76, "HISS": -4.07, "HSE06, relaxed": -3.49}, {"member": "cell 6, site 158 (InZn2)", "r²SCAN": -4.38, "HSE06": -4.36, "DD-PBE0": -4.65, "HISS": -5.13, "HSE06, relaxed": -4.39}, {"member": "cell 7, site 89 (In4)", "r²SCAN": -2.93, "HSE06": -2.94, "DD-PBE0": -3.23, "HISS": -3.77, "HSE06, relaxed": -3.01}], "agreement": {"margin": 0.05, "all methods": {"on_each_member's_sign": {"agree": 10, "disagree": 0}, "on_each_pair's_order": {"agree": 38, "disagree": 3, "too_close_to_tell": 4}}, "HSE06 against r²SCAN": {"on_each_member's_sign": {"agree": 10, "disagree": 0}, "on_each_pair's_order": {"agree": 42, "disagree": 0, "too_close_to_tell": 3}, "mean_difference": 0.077, "mean_absolute_difference_as_percent_of_the_mean_size": 2.0, "mean_absolute_difference_in_changes_between_members_as_percent_of_their_mean_size": 14.6}, "DD-PBE0 against r²SCAN": {"on_each_member's_sign": {"agree": 10, "disagree": 0}, "on_each_pair's_order": {"agree": 42, "disagree": 0, "too_close_to_tell": 3}, "mean_difference": -0.212, "mean_absolute_difference_as_percent_of_the_mean_size": 5.3, "mean_absolute_difference_in_changes_between_members_as_percent_of_their_mean_size": 14.7}, "HISS against r²SCAN": {"on_each_member's_sign": {"agree": 10, "disagree": 0}, "on_each_pair's_order": {"agree": 38, "disagree": 3, "too_close_to_tell": 4}, "mean_difference": -0.635, "mean_absolute_difference_as_percent_of_the_mean_size": 15.9, "mean_absolute_difference_in_changes_between_members_as_percent_of_their_mean_size": 37.6}, "HSE06, relaxed against r²SCAN": {"on_each_member's_sign": {"agree": 10, "disagree": 0}, "on_each_pair's_order": {"agree": 42, "disagree": 0, "too_close_to_tell": 3}, "mean_difference": 0.05, "mean_absolute_difference_as_percent_of_the_mean_size": 1.7, "mean_absolute_difference_in_changes_between_members_as_percent_of_their_mean_size": 18.1}}}, {"quantity": "the barrier of the lowest hop found at charge +1 (F changes places with an O), in eV", "methods_and_checks": ["Plane-wave PAW DFT in our DFT code, in periodic amorphous cells of about 72 metal atoms that a learned potential quenched and r²SCAN relaxed. r²SCAN found the structures, and the hybrids are single points there. DD-PBE0 has 1/ε∞ of exact exchange, and HISS is a double range-separated hybrid. Each site is an O that was chosen at random, apart from its cell's others. \"HSE06, relaxed\" is no single point, but has each structure converged again in HSE06. At each charge DFT relaxed starting structures about the site. Where a first round of those gave a form of the wanted sort, with an even number of electrons, a learned potential proposed more. The lowest form of that sort was taken, which needn't be the lowest in the cell. Where hops were searched, it then settled, step by step, into any lower minimum that it reaches with its charge kept, either over less than 0.2 eV or, if that minimum is no hop away, by a way no higher than its lowest hop. The film wasn't annealed about it. At +1 it's the ion F⁻ at the chosen O's site, or within 2.5 Å of it. At −1, r²SCAN searched for a form that traps two further electrons on metals, of which one lies within 4.2 Å of that site or of the ion. Where there is none, or the level (+1/−1) lies over the conduction edge, it's a shallow donor as far as this search shows, and any such trap is at most metastable. Its starts had the ion at or beside its site, so that form and level are for an ion that has had no time to diffuse away. Parting into a neutral vacancy and a distant ion is often lower, and is estimated apart, where both were calculated. That adds the vacancy's formation energy to that of the added ion that is its cell's lowest in r²SCAN, with no interaction or barrier. Charge 0 wasn't searched, since all three traps of one electron that we tested gave it to the band in a larger cell. A hop moves the defect by over 1.5 Å, or changes which anions are bonded to each other. It keeps its charge all the way, and in r²SCAN has a barrier back of at least 0.15 eV. Ways on which the charge leaves for a band weren't aimed at, and don't count. A move of under 2.5 Å counts only if the ion both loses a metal and gains one. Changing places with an O was hardly searched. A hop may only cross the void that it's in, and leaving that can take several times as much, so the lowest doesn't show how mobile it is. Its hops were aimed at places between the film's atoms. Most leave its own site vacant, though an O may move in. Those by way of a second vacancy, which may be far lower, weren't searched. A hop's barrier is r²SCAN's highest saddle over the start, with no zero-point energy or correction for images. Where it has several, those within 0.1 eV of that one were tested too, and some lower ones, as where its prefactor is large. Its rate adds the waiting time over any of them that lengthens the wait by a quarter or more in some method. An untested one may still be the slowest. A rate is along that one way, and counts no time in any minimum but the start. A hop's end may fall further. A single hop may be undone, so these aren't the activation energies of diffusion. A hop is a site's lowest of its sort in r²SCAN, even where the defect would sooner ionise. A site has no value where none of that sort was converged, and may have none where its search suggests a lower one, so those that have one needn't be typical. Nor has it one in a method in which the hop is shallow, with a filled level at its start or a counted saddle over the conduction edge or within 0.3 eV of it. Of a site's hops that end with the same sort of bonds among anions, only the lowest counts, and none does where a lower way was left unjoined. At 14 sites of seven such defects in two compositions, r²SCAN's search was repeated with about twice the starts and paths. Two, of F and Cl in an O's place, found lower starts and hadn't ended. Of the others' 14 lowest barriers, eight stayed within 0.05 eV, and six fell, by 3 to 23%, so a lower hop is often missed. Converged again in cells four times as large, in r²SCAN at the lower cutoff, 13 barriers moved by 0.06 eV (root mean square; 4% of their mean), and one of them by about 20%. Another, which moves 26 atoms, didn't converge there. At the same structures, 94 r²SCAN barriers, none of them O₂'s, differed in VASP by 0.05 eV (root mean square; 4% of their mean), and the oxide ion's by 9%. Against the RPA at the same structures, 131 barriers of F, Cl, N₂ and the oxide ion differed by 8% in r²SCAN, 4% in HSE06, 5% in DD-PBE0 and 14% in HISS (root mean squares, over their mean of 1.3 eV). These defects' prefactors weren't tested, and nor was the harmonic approximation. We know of no measured barrier or rate that is surely this defect's, so these values are unchecked."], "members": [{"member": "cell 3, site 164 (In2Zn)", "r²SCAN": 2.08, "HSE06": 2.02, "DD-PBE0": 2.02, "HISS": 1.96, "HSE06, relaxed": 2.02}, {"member": "cell 6, site 158 (InZn2)", "r²SCAN": 2.74, "HSE06": 2.87, "DD-PBE0": 2.87, "HISS": 3.1, "HSE06, relaxed": 2.84}], "agreement": {"margin": 0.05, "all methods": {"on_each_member's_sign": {"agree": 2, "disagree": 0}, "on_each_pair's_order": {"agree": 1, "disagree": 0}}, "HSE06 against r²SCAN": {"on_each_member's_sign": {"agree": 2, "disagree": 0}, "on_each_pair's_order": {"agree": 1, "disagree": 0}, "mean_difference": 0.035, "mean_absolute_difference_as_percent_of_the_mean_size": 3.9, "mean_absolute_difference_in_changes_between_members_as_percent_of_their_mean_size": 28.8}, "DD-PBE0 against r²SCAN": {"on_each_member's_sign": {"agree": 2, "disagree": 0}, "on_each_pair's_order": {"agree": 1, "disagree": 0}, "mean_difference": 0.035, "mean_absolute_difference_as_percent_of_the_mean_size": 3.9, "mean_absolute_difference_in_changes_between_members_as_percent_of_their_mean_size": 28.8}, "HISS against r²SCAN": {"on_each_member's_sign": {"agree": 2, "disagree": 0}, "on_each_pair's_order": {"agree": 1, "disagree": 0}, "mean_absolute_difference_as_percent_of_the_mean_size": 10.0, "mean_absolute_difference_in_changes_between_members_as_percent_of_their_mean_size": 72.7}, "HSE06, relaxed against r²SCAN": {"on_each_member's_sign": {"agree": 2, "disagree": 0}, "on_each_pair's_order": {"agree": 1, "disagree": 0}, "mean_difference": 0.02, "mean_absolute_difference_as_percent_of_the_mean_size": 3.3, "mean_absolute_difference_in_changes_between_members_as_percent_of_their_mean_size": 24.2}}}]}